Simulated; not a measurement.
{"formula": "Ge2SiO6", "space_group": "C2/c", "property": "point defect", "of": {"defect": "interstitial H"}, "method": {"name": "r²SCAN supercell at one k-point, searched from several starting structures in PBEsol, corrected for its size, and set against HSE06's band edges", "program": "VASP 6.6.1, with our DFT code for the band edges and the permittivity, and pydefect 0.10.1 for the correction", "known_error": "Hydrogen's levels were 0.07 eV from measured ones on average in eight semiconductors, though in wide gaps it came out deep where a shallow state is also seen; formation energies were 0.5 eV off for Schottky and Frenkel pairs, nearly all in halides, and a like calculation of neutral oxygen vacancies was 0.8 eV off."}, "notes": ["Charges from +1 to −1 were calculated, in a supercell of 72 atoms whose images lie 10.6 Å apart. There, at one mean-value k-point, away from Γ, VASP relaxed eleven defect structures with PBEsol, and then, with r²SCAN, the best at each charge that the defect held. A relaxation stops, often at its first step in the second functional, once it is predicted to gain under 4 meV more in the first or 8 meV in the second, and that gain is counted. One that runs out of steps may have up to 50 meV left. The size correction (after Kumagai and Oba) uses a static permittivity of 4.0 to 5.1 by axis.", "Only its likeliest places were calculated, so a lower one may have been missed. Only the nearest neighbours are listed, so longer bonds may be left out. HSE06 often makes so wide a gap too narrow, by a few tenths of an eV or, in the widest, by over 2 eV, so levels may lie further from one edge or both than is given, and one just inside the true gap may be missed. The edges' error also passes into the formation energies of charged states, and of those with a shallow or localised carrier.", "The remaining notes are on the crystal's structure and ground state.", "The crystal's structure is within 0.1 Å of space group Ibam.", "The gap in r²SCAN is typically 20 to 30% too narrow, by our tests."], "caution": "Some of these results are doubtful; see the notes after them.", "structure": {"cell": {"a": 10.689, "b": 11.198, "c": 5.162, "beta": 118.77}, "sites": [["Ge", "8f", 0.2495, 0.0839, 0.378], ["Si", "4e", 0, 0.2509, 0.25], ["O", "8f", 0.0983, 0.3329, 0.537], ["O", "8f", 0.0989, 0.169, 0.1604], ["O", "8f", 0.2485, 0.0496, 0.7076]], "relaxed_in": "r²SCAN", "starting_structure": "a calculated one from the Alexandria database"}, "values": {"host_band_gap_eV": 5.9, "stable_charges": [1, -1], "transition_levels": [{"charges": "+1/-1", "above_valence_band_eV": 4.41, "below_conduction_band_eV": 1.49}], "formation_energy_with_fermi_level_at_valence_band_top_eV": {"+1": -2.29, "0": 2.39, "-1": 6.53}, "formation_energy_with_fermi_level_in_mid_gap_eV": 0.66, "growth_for_these_energies": {"favours_the_defect": "most", "chemical_potentials_from_elements_at_0_K_eV": {"H": -0.71}, "in_equilibrium_with": ["H₂ gas at 1000 K and 1 bar"]}, "capture_of_a_carrier": {"charge_before": -1, "captures": "hole", "zero_phonon_line_eV": 4.14, "relaxation_energy_eV": 2.47, "mean_phonon_energy_meV": null, "huang_rhys_factor": null, "classical_barrier_to_nonradiative_capture_eV": null, "emission_peak_if_radiative_eV": 1.66, "emission_width_at_300_K_eV": 0.94}}, "ground_state": {"method": "r²SCAN", "program": "our DFT code", "energy_above_hull_meV_per_atom": 76, "magnetic_order": "none"}, "notes_on_the_results": {"notes": ["Aligned by the mean electrostatic potential, HSE06's valence-band top lies 0.87 eV below r²SCAN's, and its conduction-band bottom 0.36 eV above r²SCAN's, whose gap is 4.68 eV with the supercell's settings. Unless it is said below, a deep level stays put while those edges move, so its depth changes by that edge's shift.", "The level (+1/−1) takes more than one electron at once (negative U), and there the charge 0 lies 0.27 eV higher.", "At a charge of +1, it has 1 O at 1.00 Å. At a charge of −1, it has 1 Ge at 1.57 Å.", "At a charge of −1 the defect can capture a hole from the valence-band top, which frees 4.14 eV. The atoms then rearrange, by 12.2 amu^½ Å in mass-weighted distance, and give 2.47 eV to phonons, so the emission peaks at 1.66 eV. Of that relaxation, 0.33 eV is the correction for the cell's size, mostly for the ions' polarisation beyond it. The motion and its forces are only those within the cell. An atom moves by 1.5 Å or more, so that distance is too long if a like site lies nearer. By the forces that set off that motion, the phonons' mean energy is 46 meV, and so the Huang–Rhys factor is 53. That makes the band 0.80 eV wide at half its height in the cold, and 0.94 eV at 300 K. The two states' parabolas cross 0.28 eV up, which is the classical barrier to capture without light. Any error in HSE06's gap passes into these energies. This capture is at the level (0/−1), 4.14 eV above the valence-band top and 1.77 eV below the conduction-band bottom. That isn't among the levels above, since the state at a charge of 0 misses being stable by 0.27 eV where it comes nearest. In that state, with one unpaired electron and 43% of the atoms' spin on one Ge, it has 1 O at 0.99 Å. One pair of parabolas doesn't describe so long a move, so the phonons' energy, the Huang–Rhys factor and the barrier can't be trusted. The hole is taken from its band's edge, though by this method it first traps itself in this crystal, by 0.78 eV, which would lower the zero-phonon line by as much. In our tests in GaN, this method's emission peaks were 0.15 to 0.9 eV too low.", "At a charge of −1 at least one starting structure didn't settle, or rearranged the whole cell, and is left out.", "H₂ is taken as no richer than at 1000 K and 1 bar, and all else is at 0 K. Steam and hydrogen's other gaseous compounds are counted only as solids at 0 K, so in a crystal that hydrogen reduces easily the true formation energy is higher. With the Fermi level less than 2.29 eV above the valence-band top its energy is below zero, so it would form until it had pushed the Fermi level back."]}, "run_times": {"this_property": ["Our DFT code, r²SCAN single point, 2 runs (18 atoms): 11 s (45 k-points) and 33 s (144 k-points) on 4 vCPUs (Intel Xeon).", "Our DFT code, HSE06 single point with band energies (18 atoms, 18 k-points, bands at 1 k-point): 44 s on 16 vCPUs (AMD EPYC).", "Our DFT code, r²SCAN single point with band energies (18 atoms, 81 k-points, bands at 4 k-points): 22 s on 4 vCPUs (Intel Xeon Platinum 8488C).", "Our DFT code, r²SCAN DFPT Γ-point phonons, permittivity and Born charges with their ground state (18 atoms, 45 k-points, further k-points of its own for the field's response): 25 s on 16 vCPUs (AMD EPYC).", "pydefect, finite-size charge corrections, 13 runs: 2 to 4 s each on 4 vCPUs (AMD EPYC), summing to 39 s.", "Its runs, timed or not, include those on the perfect crystal, and any on an element, but not those behind its hull of competing phases."]}}